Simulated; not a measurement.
{"formula": "Mn2AuBr8", "space_group": "C2/m", "property": "relaxed structure and formation energy", "method": {"name": "r²SCAN+U+rVV10 (U = 1.7 eV on Mn)", "program": "dft", "known_error": "On oxides and halides with a U in our tests, it missed measured formation enthalpies by 0.03 eV per atom and volumes by 2% on average. Its competing phases and elements may have used any of our builds. Put on one zero, their energies agreed within 0.13 meV per atom in nine of ten, but about one magnetic run in fifty ended in another state."}, "notes": ["A learned potential took the relaxation's first steps, and DFT finished it. No distortion of lower symmetry was looked for, except any that an order of spins or orbitals brings, so the crystal may be unstable against one.", "The values with spin–orbit coupling rest on a further run, with no atom moved and the spins started along c. All the others leave it out.", "The hull is built from a list of measured and predicted phases of these elements, in the same method. Most of those were relaxed by a learned potential and then loosely by DFT, which in a few left the potential's cell as it was.", "The energies of the metals with a U, and of O₂, F₂ and Cl₂, each have a shift that is fitted to measured formation enthalpies.", "A label such as Br1 counts that element's sites, in the structure's order.", "The formation energy is relative to Mn's fitted energy, fcc Au and solid Br₂.", "Our list of phases has no other structure of this formula, so none was compared.", "r²SCAN+U+rVV10 can choose the wrong magnetic order, or give one to a crystal that really has none."], "caution": "Some of these results are doubtful; see the notes after them.", "structure": {"cell": {"a": 11.549, "b": 7.099, "c": 10.576, "beta": 130.43}, "sites": [["Mn", "4i", 0.0848, 0, 0.3962], ["Au", "2a", 0, 0, 0], ["Br", "4i", 0.1792, 0, 0.6894], ["Br", "4i", 0.3428, 0, 0.4845], ["Br", "8j", -0.0249, 0.242, 0.1462]], "relaxed_in": "r²SCAN+U+rVV10 (U = 1.7 eV on Mn)", "before_relaxation": {"source": "a calculated one from the Alexandria database", "space_group": "C2/m", "cell": {"a": 12.119, "b": 7.73, "c": 10.205, "beta": 117.42}, "sites": [["Mn", "4i", 0.1061, 0, 0.4066], ["Au", "2a", 0, 0, 0], ["Br", "4i", 0.1253, 0, 0.6638], ["Br", "4i", 0.3307, 0, 0.5069], ["Br", "8j", 0.0631, 0.2276, 0.1951]]}}, "values": {"formation_energy_eV_per_atom": -0.657, "energy_above_hull_meV_per_atom": 93, "band_gap_eV": 0.0, "states_at_fermi_level_per_eV_per_atom": 0.23, "unenhanced_sommerfeld_coefficient_mJ_per_K2_per_mol_of_atoms": 0.53, "density_g_per_cm3": 4.76, "volume_Å3_per_atom": 30.0, "magnetic_order": "ferromagnetic", "kind_of_order_is_decided_in_this_method": false, "net_moment_μB_per_formula_unit": 9.0, "formation_energy_with_spin_orbit_eV_per_atom": -0.656, "band_gap_with_spin_orbit_eV": 0.0, "states_at_fermi_level_with_spin_orbit_per_eV_per_atom": 0.22, "dimensions_of_bonding": 1, "is_polar": false, "nearest_neighbours_Å": {"Au–Br": 2.45, "Mn–Br": 2.48}, "neighbours": {"Mn": "5 Br at 2.48 to 2.68 Å", "Au": "4 Br at 2.45 Å [AuBr₄ square]", "Br1": "2 Mn at 2.53 and 2.56 Å (96° apart)", "Br2": "1 Mn at 2.48 Å", "Br3": "1 Au at 2.45 Å and 1 Mn at 2.68 Å (Au–Br–Mn 90°)"}, "shortest_distances_of_other_pairs_Å": {"Mn–Au": 3.63, "Mn–Mn": 3.77}, "lowest_mixture_of_other_formulas": [{"formula": "MnBr2", "space_group": "P-3m1", "share_of_atoms": 0.545, "formation_energy_eV_per_atom": -1.259, "structure_is_from": "the Materials Project"}, {"formula": "AuBr3", "space_group": "P2_1/c", "share_of_atoms": 0.364, "formation_energy_eV_per_atom": -0.172, "structure_is_from": "the Materials Project"}, {"formula": "Br2", "share_of_atoms": 0.091}], "energy_above_that_mixture_meV_per_atom": 93}, "notes_on_the_results": {"notes": ["The states at the Fermi level are averaged over about 0.1 eV. Its bands overlap so little that this average may be what gives it most of them, so they and the Sommerfeld coefficient are only rough.", "The crystal's relaxation moved far from the starting structure.", "Through its 5 Br, Mn shares edges with 1 Mn and 1 Au. Through its 4 Br, Au shares edges with 2 Mn.", "The strongest bonds, judged by their lengths, form chains, and the shortest contact between those is Br–Br at 3.43 Å.", "The magnetic order is undecided, since the lowest states are too close to rank with confidence.", "Occupations of the d shells' natural orbitals, out of 1 for each spin, with U = 1.7 eV on Mn: Mn, majority 1.00 × 3, 0.99, 0.89 and minority 0.17, 0.07, 0.04 × 2, 0.03.", "The electrons with a U may settle in several states, and this is the lowest that a search found in this cell.", "It has no gap, as the valence and conduction bands overlap, by at least 0.14 eV.", "With spin–orbit coupling it has no gap, as the valence and conduction bands, of both spins together, overlap by at least 0.13 eV. Without it there is none, as they overlap by at least 0.14 eV. The two overlaps come from different k-points, so a change in them needn't all be the coupling's.", "The crystal comes out as a metal with its U, which suits insulators: a U favours moments, and an order of charges or orbitals that would open a gap can be missed."]}, "run_times": {"relaxation_and_ground_state": ["The learned potential PET-OMat, first guess at the structure, which DFT may not use (11 atoms): 13 s on 4 vCPUs (AMD EPYC).", "r²SCAN+U+rVV10 single point, 4 runs (11 atoms, spin-polarised): from 8 s (18 k-points, light settings) to 26 s (30 k-points) on 4 vCPUs (Intel Xeon), summing to 71 s.", "r²SCAN+U+rVV10 single point, 24 runs (spin-polarised, light settings): from 6 s (11 atoms, 84 k-points) to 39 s (22 atoms, 48 k-points) on 16 vCPUs, summing to 6.5 min.", "r²SCAN+U+rVV10 search for the lowest filling of the orbitals, 2 runs (11 atoms, spin-polarised, light settings): 25 s (12 k-points) and 36 s (9 k-points) on 4 vCPUs (Intel Xeon).", "r²SCAN+U+rVV10 relaxation, 5 runs (spin-polarised): from 27 s (11 atoms, 48 k-points, 11 steps) to 97 s (22 atoms, 162 k-points, 2 steps) on 16 vCPUs (Intel Xeon), summing to 3.9 min.", "r²SCAN+U+rVV10 single point with band energies, 4 runs (11 atoms, 324 k-points, spin-polarised): from 28 s (bands at 22 k-points) to 54 s (bands at 213 k-points) on 16 vCPUs (Intel Xeon), summing to 2.5 min.", "r²SCAN+U+rVV10 single point with density of states (11 atoms, 60 k-points, 480-point k-mesh for the density of states, spin-polarised): 19 s on 16 vCPUs (Intel Xeon).", "r²SCAN+U+rVV10+SOC single point with density of states (11 atoms, 60 k-points, 480-point k-mesh for the density of states): 83 s on 16 vCPUs (Intel Xeon).", "r²SCAN+U+rVV10+SOC single point with band energies (11 atoms, 60 k-points, bands at 19 k-points): 32 s on 16 vCPUs (Intel Xeon).", "Together these used 4.2 vCPU-hours."]}}